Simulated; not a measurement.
{"material": "amorphous Al₀.₉Ge₀.₁O₁.₅₅ on SiGe₃", "family": "amorphous insulators on silicon, germanium and other cubic channels", "design": {"channel": "SiGe3", "host": "Al", "guest": "Ge", "share": 0.1, "nitrogen": 0}, "what": "one periodic stack of amorphous Al₀.₉Ge₀.₁O₁.₅₅ and SiGe₃(001), with two interfaces", "formula": "Al52Ge70O106Si24", "method": "A stack is periodic, with two abrupt interfaces on SiGe₃(001), and has no native oxide, interlayer, hydrogen or fixed charge. The insulator has just enough extra anions to take the electrons of the faces' cut bonds. The channel is an unstrained, ordered cell of eight atoms, and not a random alloy. The insulator was melted and quenched between the faces by the learned potential PET-MAD, with every mass set to 25 u, under restraints that keep the channel whole, its back bonds free of anions, the anions apart and the film unpolarised. Then r²SCAN relaxed it for up to about eight steps at one k-point, with the channel's inner planes held, and lined up the two sides by the potentials at their atoms. The insulator's edges are medians over 6 cells of the glass alone, which PET-MAD quenched and r²SCAN relaxed. They are from PBE0 with 1/ε∞ of exact exchange, in one snapshot of PET-MAD's zero-point and 300 K vibrations. The channel's edges are HSE06's at r²SCAN's lattice, with the valence edge raised as spin–orbit coupling raises r²SCAN's. The code is our DFT code, but for the channel's lattice and spin–orbit shift and the glass's ε∞, which are VASP's.", "check_against_measurements": {"summary": "This method failed its check, against internal photoemission from one group on 12 channels and photoemission from seven groups on silicon. Between channels, a change in the insulator's conduction edge over the channel's valence edge was 0.68 eV off (root mean square), where 0.5 was allowed and predicting no change gives 0.70. A change of insulator was 0.69 eV off for electrons, against 0.64, and 0.87 for holes, against 0.92. Without silica, both were about twice as far off as predicting no change. Against internal photoemission, the conduction edges of insulators other than silica lay 0.5 eV too low on silicon, on average, and 0.5 eV too high on germanium. Barriers for holes were 0.7 eV too high on average, and Al₂O₃'s and HfO₂'s on silicon 0.9 to 2.3 eV too high. Nine of the alloy channels weren't compared, SiGe among them. The channel's gap, which the barrier for electrons subtracts, is unchecked, as are the density, the permittivity and the bonds.", "properties": {}}, "caveats": ["The potential feels no long-range field, and it sets where the ions near the interface end up, and so the interface's dipole. Melting eight pairs again in r²SCAN moved their mean barriers by up to 0.7 eV, and the standard errors leave that out.", "A stack has a gap if r²SCAN gives it over 0.3 eV at its one k-point. The others are averaged in, and the mean is unsound if they are the majority.", "By our own rule, a cell is partly crystallised if its cations' strongest Bragg peak is over half a perfect crystal's. Glassy ones have 0.15 to 0.4 of it, and some lie between.", "The hybrid's gaps of these glasses can miss those of real films by about 2 eV either way. Silica's is 9.9 eV against a measured 8.9 (Afanas'ev and Stesmans, 2000)."], "this_stack": {"electron_barrier_ev": 2.952, "hole_barrier_ev": 3.24, "r2scan_gap_at_one_k_point_ev": 0.296}, "mean_of_all_stacks": {"electron_barrier_ev": 2.319, "hole_barrier_ev": 3.873, "percent_with_a_gap": 70.0}, "partly_crystallised": false, "strongest_bragg_peak_of_the_cations": 0.237, "mean_atom_of_the_channel_faces": {"bonds_to_insulator_anions": 2.0, "bonds_to_insulator_cations": 0.062, "bonds_along_the_face": 0.0, "share_with_under_four_bonds": 0.062}, "largest_force_left_ev_angstrom": 0.057, "quench_ps": 14.1, "structure_from_learned_potential": {"lattice_angstrom": [[11.229, 0.0, 0.0], [0.0, 11.229, 0.0], [0.0, 0.0, 32.843]], "sites_fractional": [["Ge", 0.0279, 0.0106, 0.4335], ["Ge", 0.2234, 0.2436, 0.4322], ["Ge", 0.9856, 0.4875, 0.4221], ["Ge", 0.2844, 0.7873, 0.4226], ["Ge", 0.4871, 0.0013, 0.4217], ["Ge", 0.7733, 0.2772, 0.4303], ["Ge", 0.5193, 0.5114, 0.4252], ["Ge", 0.7309, 0.7319, 0.4263], ["Ge", 0.3624, 0.1351, 0.3841], ["Ge", 0.3796, 0.6269, 0.3832], ["Ge", 0.8762, 0.1194, 0.3899], ["Ge", 0.8718, 0.6274, 0.3821], ["Si", 0.1265, 0.3753, 0.3829], ["Si", 0.1305, 0.8857, 0.3836], ["Si", 0.6326, 0.3758, 0.3836], ["Si", 0.627, 0.8795, 0.3838], ["Si", 0.2499, 0.0041, 0.3411], ["Si", 0.2507, 0.5005, 0.343], ["Si", 0.753, 0.001, 0.344], ["Si", 0.7491, 0.5, 0.3412], ["Ge", 0.9989, 0.2469, 0.3436], ["Ge", 0.0044, 0.7552, 0.3433], ["Ge", 0.5013, 0.253, 0.3434], ["Ge", 0.5046, 0.7541, 0.3414], ["Ge", 0.1264, 0.1236, 0.2992], ["Ge", 0.3736, 0.3764, 0.2992], ["Ge", 0.1264, 0.6236, 0.2992], ["Ge", 0.3736, 0.8764, 0.2992], ["Ge", 0.6264, 0.1236, 0.2992], ["Ge", 0.8736, 0.3764, 0.2992], ["Ge", 0.6264, 0.6236, 0.2992], ["Ge", 0.8736, 0.8764, 0.2992], ["Ge", 0.0014, 0.9986, 0.2555], ["Ge", 0.2486, 0.2514, 0.2555], ["Ge", 0.0014, 0.4986, 0.2555], ["Ge", 0.2486, 0.7514, 0.2555], ["Ge", 0.5014, 0.9986, 0.2555], ["Ge", 0.7486, 0.2514, 0.2555], ["Ge", 0.5014, 0.4986, 0.2555], ["Ge", 0.7486, 0.7514, 0.2555], ["Ge", 0.3736, 0.1236, 0.2127], ["Ge", 0.3736, 0.6236, 0.2127], ["Ge", 0.8736, 0.1236, 0.2127], ["Ge", 0.8736, 0.6236, 0.2127], ["Si", 0.1264, 0.3764, 0.2127], ["Si", 0.1264, 0.8764, 0.2127], ["Si", 0.6264, 0.3764, 0.2127], ["Si", 0.6264, 0.8764, 0.2127], ["Si", 0.2486, 0.9986, 0.171], ["Si", 0.2486, 0.4986, 0.171], ["Si", 0.7486, 0.9986, 0.171], ["Si", 0.7486, 0.4986, 0.171], ["Ge", 0.0014, 0.2514, 0.1709], ["Ge", 0.0014, 0.7514, 0.1709], ["Ge", 0.5014, 0.2514, 0.1709], ["Ge", 0.5014, 0.7514, 0.1709], ["Ge", 0.1264, 0.1236, 0.1282], ["Ge", 0.3736, 0.3764, 0.1282], ["Ge", 0.1264, 0.6236, 0.1282], ["Ge", 0.3736, 0.8764, 0.1282], ["Ge", 0.6264, 0.1236, 0.1282], ["Ge", 0.8736, 0.3764, 0.1282], ["Ge", 0.6264, 0.6236, 0.1282], ["Ge", 0.8736, 0.8764, 0.1282], ["Ge", 0.0042, 0.004, 0.0835], ["Ge", 0.2454, 0.2575, 0.083], ["Ge", 0.9975, 0.5037, 0.0818], ["Ge", 0.2466, 0.7545, 0.0839], ["Ge", 0.4934, 0.0102, 0.0864], ["Ge", 0.7459, 0.2538, 0.0847], ["Ge", 0.5032, 0.5012, 0.0838], ["Ge", 0.7426, 0.7522, 0.0846], ["Ge", 0.348, 0.1063, 0.041], ["Ge", 0.385, 0.638, 0.0433], ["Ge", 0.8736, 0.1298, 0.0431], ["Ge", 0.851, 0.6168, 0.0391], ["Si", 0.1319, 0.3898, 0.0381], ["Si", 0.1238, 0.8789, 0.0391], ["Si", 0.6259, 0.3766, 0.0402], ["Si", 0.6253, 0.8927, 0.0472], ["Si", 0.2411, 0.9415, 0.9815], ["Si", 0.2527, 0.5366, 0.0009], ["Si", 0.7617, 0.9905, 0.0047], ["Si", 0.7544, 0.4729, 0.9916], ["Ge", 0.9745, 0.2786, 0.0004], ["Ge", 0.9575, 0.7779, 0.0057], ["Ge", 0.4834, 0.2459, 0.0085], ["Ge", 0.4892, 0.7943, 0.0023], ["O", 0.8833, 0.0092, 0.7288], ["O", 0.3497, 0.5169, 0.8687], ["O", 0.7455, 0.7386, 0.7131], ["O", 0.5724, 0.5634, 0.6844], ["O", 0.4566, 0.4559, 0.4681], ["O", 0.2143, 0.9215, 0.8557], ["Ge", 0.4532, 0.1811, 0.6633], ["O", 0.1626, 0.9614, 0.5425], ["O", 0.7792, 0.6422, 0.7993], ["O", 0.2637, 0.5551, 0.5132], ["O", 0.9965, 0.9249, 0.4754], ["Al", 0.0786, 0.1034, 0.7862], ["Al", 0.5066, 0.2837, 0.9077], ["O", 0.1699, 0.5721, 0.7584], ["O", 0.1388, 0.0404, 0.7407], ["Al", 0.2278, 0.0815, 0.8589], ["Al", 0.3048, 0.2382, 0.7781], ["Al", 0.1368, 0.6376, 0.4938], ["Al", 0.3048, 0.8966, 0.8984], ["Al", 0.4114, 0.9069, 0.6559], ["Al", 0.9486, 0.3386, 0.8222], ["O", 0.7731, 0.2417, 0.733], ["Al", 0.8692, 0.8572, 0.7054], ["Al", 0.8989, 0.7805, 0.9096], ["O", 0.387, 0.9586, 0.6065], ["Al", 0.6421, 0.5305, 0.9006], ["O", 0.0422, 0.5629, 0.4635], ["Al", 0.5014, 0.0835, 0.8689], ["O", 0.8855, 0.3828, 0.4425], ["Al", 0.2587, 0.4728, 0.9113], ["Al", 0.137, 0.8175, 0.6641], ["O", 0.9836, 0.2212, 0.7878], ["Ge", 0.7102, 0.4962, 0.8084], ["O", 0.5642, 0.6542, 0.8801], ["O", 0.7452, 0.7659, 0.9029], ["O", 0.8641, 0.382, 0.9831], ["O", 0.0169, 0.985, 0.8152], ["Al", 0.4597, 0.7864, 0.7781], ["O", 0.2742, 0.89, 0.6849], ["O", 0.4633, 0.2762, 0.958], ["Al", 0.3466, 0.4163, 0.5037], ["O", 0.2102, 0.3055, 0.741], ["O", 0.9112, 0.2911, 0.8704], ["O", 0.1034, 0.666, 0.6804], ["O", 0.7494, 0.1338, 0.6534], ["O", 0.2269, 0.3259, 0.9202], ["O", 0.4713, 0.1883, 0.6083], ["Al", 0.4172, 0.6605, 0.861], ["Al", 0.4387, 0.6481, 0.6867], ["O", 0.3947, 0.4859, 0.726], ["O", 0.1637, 0.4197, 0.6704], ["O", 0.7506, 0.8786, 0.6599], ["O", 0.7043, 0.5607, 0.5361], ["Al", 0.5818, 0.7961, 0.9074], ["Ge", 0.4993, 0.0606, 0.5739], ["O", 0.1559, 0.8235, 0.6133], ["O", 0.0742, 0.7308, 0.5317], ["O", 0.0128, 0.9021, 0.6806], ["O", 0.4123, 0.3759, 0.548], ["Al", 0.1666, 0.1943, 0.9351], ["O", 0.9108, 0.6131, 0.5875], ["O", 0.7042, 0.7746, 0.556], ["O", 0.144, 0.5891, 0.905], ["O", 0.4235, 0.1724, 0.7558], ["O", 0.612, 0.3989, 0.6072], ["O", 0.6945, 0.5159, 0.9504], ["O", 0.0429, 0.4611, 0.8301], ["O", 0.2185, 0.0727, 0.9634], ["O", 0.0126, 0.214, 0.9514], ["Al", 0.5258, 0.3145, 0.5747], ["O", 0.1919, 0.8135, 0.7627], ["Al", 0.6637, 0.7421, 0.6673], ["Al", 0.2158, 0.6907, 0.791], ["O", 0.8446, 0.0634, 0.8947], ["Al", 0.9543, 0.1792, 0.9], ["Al", 0.1936, 0.558, 0.6519], ["O", 0.1234, 0.1296, 0.4476], ["O", 0.3568, 0.0461, 0.8902], ["O", 0.9872, 0.7418, 0.9518], ["O", 0.4805, 0.6847, 0.7392], ["O", 0.6073, 0.17, 0.8987], ["O", 0.556, 0.2748, 0.6847], ["Al", 0.6512, 0.6794, 0.5049], ["Ge", 0.0034, 0.4831, 0.59], ["O", 0.6995, 0.06, 0.968], ["O", 0.9785, 0.8853, 0.881], ["O", 0.1146, 0.7087, 0.8315], ["O", 0.791, 0.8567, 0.8324], ["Al", 0.3, 0.924, 0.5606], ["O", 0.7585, 0.7641, 0.4766], ["O", 0.5758, 0.1835, 0.5447], ["O", 0.4035, 0.9259, 0.7575], ["Al", 0.4388, 0.4007, 0.8401], ["O", 0.8534, 0.8899, 0.9871], ["Al", 0.358, 0.6891, 0.5122], ["Al", 0.7802, 0.7021, 0.8499], ["Al", 0.2543, 0.9298, 0.7374], ["O", 0.3891, 0.8905, 0.4412], ["O", 0.5023, 0.704, 0.5027], ["O", 0.4062, 0.7875, 0.8923], ["Al", 0.6549, 0.4796, 0.6485], ["O", 0.6369, 0.6076, 0.4429], ["Al", 0.0796, 0.8603, 0.8405], ["Al", 0.8113, 0.4, 0.7347], ["O", 0.2462, 0.735, 0.4717], ["O", 0.2202, 0.1407, 0.8102], ["O", 0.7627, 0.4011, 0.679], ["O", 0.6939, 0.5104, 0.7483], ["O", 0.3812, 0.9068, 0.9858], ["Al", 0.0203, 0.0495, 0.7018], ["O", 0.1537, 0.6406, 0.9923], ["O", 0.2562, 0.3168, 0.4764], ["O", 0.1084, 0.1298, 0.8892], ["Al", 0.6696, 0.9419, 0.8082], ["O", 0.5493, 0.477, 0.8041], ["Al", 0.0431, 0.6219, 0.7274], ["Al", 0.0324, 0.8968, 0.5274], ["O", 0.6505, 0.0138, 0.7546], ["Al", 0.0482, 0.5858, 0.8588], ["Al", 0.2692, 0.4481, 0.7531], ["O", 0.5465, 0.4173, 0.887], ["Al", 0.7112, 0.2513, 0.6823], ["O", 0.9455, 0.7431, 0.7399], ["O", 0.7439, 0.5328, 0.8604], ["O", 0.7268, 0.2408, 0.4783], ["O", 0.1388, 0.5742, 0.5999], ["O", 0.4184, 0.0003, 0.5344], ["O", 0.3244, 0.6334, 0.654], ["O", 0.0519, 0.1847, 0.6816], ["O", 0.5937, 0.952, 0.8945], ["Al", 0.5018, 0.0498, 0.7678], ["Ge", 0.7603, 0.6367, 0.5773], ["O", 0.4273, 0.2469, 0.8612], ["Al", 0.7872, 0.1021, 0.7589], ["O", 0.9041, 0.9227, 0.5583], ["O", 0.6413, 0.9867, 0.5918], ["O", 0.5097, 0.785, 0.6648], ["O", 0.5816, 0.8123, 0.8069], ["O", 0.2089, 0.8463, 0.9403], ["Al", 0.673, 0.0073, 0.646], ["Al", 0.5359, 0.5303, 0.7422], ["O", 0.5163, 0.0281, 0.6683], ["Al", 0.1773, 0.2731, 0.6879], ["O", 0.7857, 0.0657, 0.8118], ["O", 0.8162, 0.3879, 0.7942], ["O", 0.331, 0.3818, 0.7997], ["O", 0.9224, 0.6639, 0.8741], ["Ge", 0.7532, 0.9258, 0.5518], ["Al", 0.8795, 0.9825, 0.8459], ["Al", 0.6984, 0.0549, 0.9152], ["O", 0.9184, 0.5215, 0.7323], ["O", 0.3064, 0.7624, 0.5554], ["O", 0.5396, 0.1008, 0.4567], ["O", 0.7013, 0.9974, 0.51], ["Al", 0.1369, 0.699, 0.9437], ["O", 0.5372, 0.0401, 0.8204], ["O", 0.3047, 0.1888, 0.6723], ["Al", 0.8171, 0.6442, 0.7472], ["O", 0.5644, 0.7583, 0.9587], ["Al", 0.6332, 0.1313, 0.4975], ["Al", 0.1659, 0.7183, 0.5767], ["O", 0.3197, 0.5159, 0.9583], ["O", 0.7024, 0.6299, 0.628], ["O", 0.3627, 0.6978, 0.8115]]}, "structure_after_r2scan": {"lattice_angstrom": [[11.229, 0.0, 0.0], [0.0, 11.229, 0.0], [0.0, 0.0, 32.843]], "sites_fractional": [["Ge", 0.0268, 0.0008, 0.4341], ["Ge", 0.222, 0.2348, 0.4328], ["Ge", 0.9827, 0.4768, 0.4222], ["Ge", 0.2829, 0.7815, 0.4236], ["Ge", 0.4872, 0.9935, 0.4232], ["Ge", 0.7704, 0.2675, 0.4321], ["Ge", 0.518, 0.5024, 0.4267], ["Ge", 0.7312, 0.7231, 0.4278], ["Ge", 0.3648, 0.1299, 0.3845], ["Ge", 0.3787, 0.6208, 0.3845], ["Ge", 0.8754, 0.1137, 0.39], ["Ge", 0.8723, 0.622, 0.3824], ["Si", 0.1267, 0.3684, 0.3829], ["Si", 0.1297, 0.8791, 0.3836], ["Si", 0.6312, 0.3695, 0.3843], ["Si", 0.6277, 0.8726, 0.3849], ["Si", 0.2484, 0.0022, 0.3421], ["Si", 0.2487, 0.4977, 0.3432], ["Si", 0.7507, 0.9974, 0.3442], ["Si", 0.747, 0.4965, 0.3421], ["Ge", 0.9969, 0.2432, 0.344], ["Ge", 0.0024, 0.7519, 0.343], ["Ge", 0.4998, 0.2505, 0.3432], ["Ge", 0.5024, 0.7505, 0.3425], ["Ge", 0.1264, 0.1236, 0.2992], ["Ge", 0.3736, 0.3764, 0.2992], ["Ge", 0.1264, 0.6236, 0.2992], ["Ge", 0.3736, 0.8764, 0.2992], ["Ge", 0.6264, 0.1236, 0.2992], ["Ge", 0.8736, 0.3764, 0.2992], ["Ge", 0.6264, 0.6236, 0.2992], ["Ge", 0.8736, 0.8764, 0.2992], ["Ge", 0.0014, 0.9986, 0.2555], ["Ge", 0.2486, 0.2514, 0.2555], ["Ge", 0.0014, 0.4986, 0.2555], ["Ge", 0.2486, 0.7514, 0.2555], ["Ge", 0.5014, 0.9986, 0.2555], ["Ge", 0.7486, 0.2514, 0.2555], ["Ge", 0.5014, 0.4986, 0.2555], ["Ge", 0.7486, 0.7514, 0.2555], ["Ge", 0.3736, 0.1236, 0.2127], ["Ge", 0.3736, 0.6236, 0.2127], ["Ge", 0.8736, 0.1236, 0.2127], ["Ge", 0.8736, 0.6236, 0.2127], ["Si", 0.1264, 0.3764, 0.2127], ["Si", 0.1264, 0.8764, 0.2127], ["Si", 0.6264, 0.3764, 0.2127], ["Si", 0.6264, 0.8764, 0.2127], ["Si", 0.2486, 0.9986, 0.171], ["Si", 0.2486, 0.4986, 0.171], ["Si", 0.7486, 0.9986, 0.171], ["Si", 0.7486, 0.4986, 0.171], ["Ge", 0.0014, 0.2514, 0.1709], ["Ge", 0.0014, 0.7514, 0.1709], ["Ge", 0.5014, 0.2514, 0.1709], ["Ge", 0.5014, 0.7514, 0.1709], ["Ge", 0.1264, 0.1236, 0.1282], ["Ge", 0.3736, 0.3764, 0.1282], ["Ge", 0.1264, 0.6236, 0.1282], ["Ge", 0.3736, 0.8764, 0.1282], ["Ge", 0.6264, 0.1236, 0.1282], ["Ge", 0.8736, 0.3764, 0.1282], ["Ge", 0.6264, 0.6236, 0.1282], ["Ge", 0.8736, 0.8764, 0.1282], ["Ge", 0.0053, 0.0008, 0.0832], ["Ge", 0.2479, 0.2544, 0.0834], ["Ge", 0.9977, 0.5002, 0.0816], ["Ge", 0.248, 0.7515, 0.084], ["Ge", 0.4949, 0.0081, 0.0866], ["Ge", 0.7473, 0.2511, 0.0852], ["Ge", 0.5044, 0.4982, 0.0843], ["Ge", 0.745, 0.7485, 0.0845], ["Ge", 0.3399, 0.0945, 0.0419], ["Ge", 0.3836, 0.6302, 0.043], ["Ge", 0.8705, 0.1231, 0.0428], ["Ge", 0.8496, 0.6091, 0.038], ["Si", 0.1303, 0.3808, 0.0378], ["Si", 0.1233, 0.8716, 0.0385], ["Si", 0.6228, 0.3687, 0.0404], ["Si", 0.6225, 0.8856, 0.0473], ["Si", 0.2397, 0.9278, 0.981], ["Si", 0.2491, 0.5276, 0.0014], ["Si", 0.7588, 0.9819, 0.0047], ["Si", 0.7524, 0.4605, 0.9924], ["Ge", 0.9734, 0.2677, 0.9999], ["Ge", 0.9567, 0.7693, 0.0052], ["Ge", 0.4793, 0.2317, 0.0093], ["Ge", 0.4889, 0.7851, 0.0025], ["O", 0.8702, 0.9786, 0.7279], ["O", 0.3436, 0.495, 0.8688], ["O", 0.7379, 0.7082, 0.7133], ["O", 0.5701, 0.5426, 0.6838], ["O", 0.4583, 0.4367, 0.4685], ["O", 0.2078, 0.9032, 0.8543], ["Ge", 0.4402, 0.152, 0.6644], ["O", 0.152, 0.9442, 0.5447], ["O", 0.7745, 0.615, 0.7986], ["O", 0.264, 0.5431, 0.5119], ["O", 0.9931, 0.9143, 0.4757], ["Al", 0.0726, 0.0877, 0.7848], ["Al", 0.5007, 0.2598, 0.9068], ["O", 0.1666, 0.5522, 0.7563], ["O", 0.128, 0.0157, 0.7399], ["Al", 0.2232, 0.0619, 0.8579], ["Al", 0.3002, 0.2147, 0.7764], ["Al", 0.136, 0.6258, 0.4934], ["Al", 0.2978, 0.8756, 0.8965], ["Al", 0.3975, 0.8767, 0.6577], ["Al", 0.9431, 0.317, 0.8228], ["O", 0.7587, 0.2105, 0.7339], ["Al", 0.8572, 0.8267, 0.7045], ["Al", 0.8979, 0.7614, 0.9064], ["O", 0.3753, 0.9345, 0.6088], ["Al", 0.6357, 0.5064, 0.9012], ["O", 0.041, 0.5526, 0.463], ["Al", 0.4959, 0.0582, 0.8685], ["O", 0.881, 0.3752, 0.4431], ["Al", 0.2556, 0.4556, 0.9125], ["Al", 0.1251, 0.7894, 0.6644], ["O", 0.9846, 0.2093, 0.7868], ["Ge", 0.7038, 0.4709, 0.8086], ["O", 0.5562, 0.63, 0.8827], ["O", 0.7423, 0.7467, 0.9016], ["O", 0.8641, 0.3726, 0.9832], ["O", 0.0098, 0.9697, 0.8125], ["Al", 0.4543, 0.7576, 0.7793], ["O", 0.2605, 0.8546, 0.6887], ["O", 0.4662, 0.2562, 0.9582], ["Al", 0.3459, 0.4033, 0.5045], ["O", 0.207, 0.2833, 0.7389], ["O", 0.902, 0.2655, 0.8701], ["O", 0.0936, 0.6366, 0.6788], ["O", 0.7347, 0.1029, 0.6552], ["O", 0.2254, 0.3086, 0.9213], ["O", 0.4624, 0.1639, 0.6093], ["Al", 0.4124, 0.6384, 0.8609], ["Al", 0.428, 0.6138, 0.6877], ["O", 0.3904, 0.4669, 0.7239], ["O", 0.1511, 0.3922, 0.6683], ["O", 0.7368, 0.847, 0.6601], ["O", 0.696, 0.5396, 0.5346], ["Al", 0.5794, 0.7749, 0.9068], ["Ge", 0.4914, 0.0384, 0.5749], ["O", 0.1503, 0.7992, 0.6142], ["O", 0.0686, 0.714, 0.5316], ["O", 0.0012, 0.874, 0.6801], ["O", 0.4073, 0.3582, 0.549], ["Al", 0.1612, 0.1776, 0.9345], ["O", 0.9029, 0.589, 0.5856], ["O", 0.6953, 0.7519, 0.5564], ["O", 0.1386, 0.5689, 0.907], ["O", 0.4129, 0.1402, 0.7533], ["O", 0.6074, 0.373, 0.6078], ["O", 0.6896, 0.4984, 0.9509], ["O", 0.0382, 0.4374, 0.8317], ["O", 0.2144, 0.0582, 0.9631], ["O", 0.007, 0.1978, 0.9509], ["Al", 0.5173, 0.2913, 0.5761], ["O", 0.17, 0.805, 0.7755], ["Al", 0.6495, 0.7086, 0.6687], ["Al", 0.2062, 0.663, 0.7926], ["O", 0.8426, 0.0357, 0.8935], ["Al", 0.9497, 0.1544, 0.8993], ["Al", 0.1839, 0.5297, 0.6498], ["O", 0.1209, 0.1212, 0.4468], ["O", 0.3516, 0.0245, 0.8898], ["O", 0.9833, 0.7336, 0.9507], ["O", 0.4786, 0.659, 0.74], ["O", 0.6016, 0.147, 0.8971], ["O", 0.5425, 0.2477, 0.6852], ["Al", 0.6467, 0.661, 0.504], ["Ge", 0.9973, 0.4601, 0.5844], ["O", 0.6982, 0.0455, 0.9664], ["O", 0.9775, 0.8563, 0.8741], ["O", 0.1108, 0.6792, 0.8338], ["O", 0.7852, 0.8294, 0.8299], ["Al", 0.2884, 0.9062, 0.5633], ["O", 0.758, 0.7503, 0.4786], ["O", 0.5702, 0.1629, 0.5463], ["O", 0.3899, 0.8935, 0.7592], ["Al", 0.4308, 0.3785, 0.8398], ["O", 0.8533, 0.8825, 0.989], ["Al", 0.3549, 0.6785, 0.5124], ["Al", 0.7765, 0.6768, 0.8492], ["Al", 0.2387, 0.9018, 0.7409], ["O", 0.3848, 0.8867, 0.442], ["O", 0.4982, 0.6906, 0.5009], ["O", 0.3992, 0.7665, 0.8911], ["Al", 0.6511, 0.4538, 0.6488], ["O", 0.6374, 0.5971, 0.4442], ["Al", 0.0834, 0.838, 0.8308], ["Al", 0.8036, 0.3673, 0.7357], ["O", 0.2431, 0.7278, 0.4724], ["O", 0.2153, 0.1197, 0.8089], ["O", 0.7529, 0.3707, 0.6798], ["O", 0.6879, 0.4812, 0.7482], ["O", 0.38, 0.8959, 0.986], ["Al", 0.0075, 0.0217, 0.7015], ["O", 0.1508, 0.6313, 0.9923], ["O", 0.2512, 0.3066, 0.4775], ["O", 0.105, 0.1121, 0.8887], ["Al", 0.6596, 0.9135, 0.8091], ["O", 0.542, 0.4548, 0.8037], ["Al", 0.034, 0.5887, 0.7255], ["Al", 0.0239, 0.8797, 0.528], ["O", 0.6367, 0.9769, 0.7542], ["Al", 0.0429, 0.561, 0.8609], ["Al", 0.2654, 0.4253, 0.7512], ["O", 0.5406, 0.3937, 0.8865], ["Al", 0.6973, 0.2226, 0.683], ["O", 0.9401, 0.7113, 0.7385], ["O", 0.7346, 0.5102, 0.8602], ["O", 0.7306, 0.2227, 0.48], ["O", 0.1312, 0.551, 0.5975], ["O", 0.4058, 0.9819, 0.5362], ["O", 0.3166, 0.6007, 0.6536], ["O", 0.0381, 0.1585, 0.6824], ["O", 0.5901, 0.9301, 0.893], ["Al", 0.4894, 0.0181, 0.7673], ["Ge", 0.7513, 0.6124, 0.5767], ["O", 0.4192, 0.2253, 0.8605], ["Al", 0.7704, 0.0675, 0.7575], ["O", 0.8942, 0.9018, 0.5584], ["O", 0.6306, 0.9616, 0.5925], ["O", 0.4962, 0.7558, 0.6658], ["O", 0.5697, 0.7842, 0.8109], ["O", 0.2073, 0.8312, 0.9404], ["Al", 0.6592, 0.9763, 0.6475], ["Al", 0.5313, 0.5056, 0.7438], ["O", 0.5026, 0.9993, 0.67], ["Al", 0.1646, 0.2464, 0.6866], ["O", 0.7751, 0.0381, 0.8106], ["O", 0.8083, 0.3609, 0.795], ["O", 0.3283, 0.3591, 0.7974], ["O", 0.9148, 0.6349, 0.8752], ["Ge", 0.743, 0.9034, 0.5525], ["Al", 0.8763, 0.9552, 0.8433], ["Al", 0.6953, 0.0332, 0.9137], ["O", 0.9121, 0.4884, 0.732], ["O", 0.2999, 0.7452, 0.5561], ["O", 0.5359, 0.0933, 0.4586], ["O", 0.6915, 0.9778, 0.5111], ["Al", 0.1317, 0.6855, 0.9434], ["O", 0.5269, 0.0148, 0.8196], ["O", 0.2906, 0.1599, 0.671], ["Al", 0.8113, 0.613, 0.7465], ["O", 0.5629, 0.7477, 0.9589], ["Al", 0.632, 0.1163, 0.4993], ["Al", 0.1593, 0.6976, 0.5766], ["O", 0.3168, 0.5014, 0.9593], ["O", 0.6977, 0.6026, 0.6276], ["O", 0.3547, 0.6685, 0.8108]]}, "definitions": "The barrier for holes is the channel's valence edge less the insulator's, and that for electrons is the insulator's conduction edge less the channel's. By our own rule, the glass's valence edge passes over one filled level for every 20 anions, which in oxides usually puts it 0.2 to 0.7 eV under the highest, and with nitrogen can put it further. Its conduction edge passes over up to as many empty levels that are spread over fewer than ten atoms.", "run_times": ["r²SCAN and HSE06 on the channel's crystal in our DFT code (8 atoms): 227 s on 16 vCPUs (AMD EPYC).", "melt, quench and vibrations of the glass with PET-MAD, 6 runs (125 atoms): 2,701 to 3,593 s each on 4 vCPUs (AMD EPYC).", "r²SCAN relaxation of the glass in our DFT code, 6 runs (125 atoms): 142 to 636 s each on 16 vCPUs (AMD EPYC, Intel Xeon).", "levels of the glass in our DFT code, once with HSE06 and twice with dielectric-dependent PBE0, 6 runs (125 atoms): 190 to 408 s each on 16 vCPUs (AMD EPYC, Intel Xeon).", "melt and quench of the insulator on the channel with PET-MAD, 10 runs (252 atoms): 618 to 1,650 s each on 16 vCPUs (AMD EPYC, Intel Xeon).", "r²SCAN relaxation of the stack in our DFT code, 10 runs (252 atoms): 193 to 648 s each on 16 vCPUs (AMD EPYC, Intel Xeon)."]}